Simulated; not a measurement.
{"formula": "Bi2Te3", "space_group": "R-3m", "property": "the elastic constants, and the bulk, shear and Young's moduli", "method": {"name": "small strains, starting from the crystal as relaxed in PBEsol", "program": "our DFT code", "run_in": "PBEsol", "as_run": ["Our DFT code strained the relaxed crystal, in PBEsol."], "by_quantity": ["bulk modulus: PBEsol, Hill's mean"], "in_general": "The cell is strained slightly along each independent direction, its atoms are relaxed, and the elastic constants are read from the stresses, in the ground state's own method and magnetic order. The moduli are Hill's means for a dense polycrystal at 0 K. They say how a perfect crystal gives at first, and nothing of when it yields or breaks. Our DFT code, VASP or ABINIT gives the forces and stresses, and our own scripts fit the constants to them. Outside our DFT code they also relax the atoms, and they correct VASP's stress for its cutoff."}, "notes": ["Our DFT code strained the relaxed crystal, in PBEsol."], "caution": "Some of these results are doubtful; see the notes after them.", "structure": {"cell": {"a": 4.377, "c": 30.418}, "sites": [["Bi", "6c", 0, 0, 0.3997], ["Te", "3a", 0, 0, 0], ["Te", "6c", 0, 0, 0.2104]], "relaxed_in": "PBEsol", "starting_structure": "a measured one from the Crystallography Open Database"}, "values": {"bulk_modulus_in_GPa": 34, "shear_modulus_in_GPa": 22, "Young's_modulus_in_GPa": 53}, "notes_on_the_results": {"notes": ["Elastic constants in GPa (atoms relaxed under strains of about 1%, x along a and y in the plane of a and b): C₁₁ = 72.3, C₁₂ = 18.4, C₁₃ = 23.1, C₃₃ = 40.4, C₄₄ = 29.3, C₁₄ = −14.9.", "A polycrystal, by Hill's mean: bulk modulus 33.9 GPa, shear modulus 21.5 GPa, Young's modulus 53.3 GPa, Poisson's ratio 0.24. The crystal is so anisotropic that the mean is only a rough guide, since Reuss's and Voigt's bounds put the shear modulus between 17.9 and 25.1 GPa."]}, "run_times": {"this_calculation": ["Our DFT code, PBEsol relaxation in a fixed cell for the elastic constants, 5 runs (5 atoms, 16×16×16 k-mesh): from 66 s (3 steps) to 3.5 min (4 steps) on 16 vCPUs (Intel Xeon), summing to 8.7 min.", "Our DFT code, PBEsol single point for the elastic constants (5 atoms, 16×16×16 k-mesh): 38 s on 16 vCPUs (Intel Xeon).", "Together these used 2.5 vCPU-hours."]}}